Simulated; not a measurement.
{"material": "amorphous Ho₂O₃ on GaN", "family": "amorphous insulators on GaN and silicon carbide", "design": {"channel": "GaN", "host": "Ho", "guest": null, "share": 0.1, "nitrogen": 0}, "what": "one cell of amorphous Ho₂O₃", "formula": "Ho38O57", "method": "Quenched from the melt with the learned potential PET-MAD, which also gave the vibrations, and relaxed with its cell in r²SCAN (our DFT code). The gap with vibrations is from one snapshot, so its difference from the gap at rest is noisy. A gap is at Γ. It passes over one filled level for every 20 anions, and up to as many empty ones that are spread over fewer than ten atoms. The optical permittivity is from r²SCAN in VASP.", "check_against_measurements": {"summary": "Barriers for holes were compared with 18 photoemission values from three groups, mostly of simple oxides on GaN. A change of insulator within one group's values was 0.63 eV off, against 1.03 eV for predicting no change, but among the metal oxides alone it was hardly better than predicting no change. Barriers for electrons failed the same check (1.6 eV off, no better than no change), and oxynitrides, the interface's own dipole and the other properties are unchecked.", "properties": {"barrier for holes": {"bar": "missed, with an error in a change of 0.63 eV, where 0.5 was allowed and predicting no change gives 1.03", "least_change_taken_as_resolved": "0.65 eV"}}, "failed": {"barrier for electrons": "an error in a change of 1.63 eV, against a bar of 0.50 and 1.60 for predicting no change"}}, "known_limit": "Against 12 measured cases on GaN and SiC, ten of this method's conduction edges were within about 0.8 eV, as often high as low. MgO's was about 3 eV too low, and that of an oxide of Al and Ti 1.5 eV too high. So a change in the barrier for electrons between insulators was no better than predicting none. Where our DFT code holds a lanthanide's 4f shell in the core, it uses pslibrary's PAW files with an added f projector. That projector was set by agreement with VASP, so a repeat in VASP isn't wholly independent.", "caveats": ["The learned potential treated Ho as Y. DFT has Ho with its 4f shell in the core, so the edges leave out any 4f levels.", "By our own rule, a cell is partly crystallised if its cations' strongest Bragg peak is over half a perfect crystal's. Glassy ones have 0.15 to 0.4 of it, and some lie between.", "The hybrid's gaps of these glasses can miss those of real films by about 2 eV either way. Silica's is 9.9 eV against a measured 8.9 (Afanas'ev and Stesmans, 2000), and MgO's barriers on GaN are 2.3 eV for holes and 0.1 for electrons, against a measured 1.2 and 2.8 (Supardan and colleagues, 2019)."], "quench_ps": 13.8, "partly_crystallised": false, "density_g_cm3": 8.301, "optical_permittivity_zz": 3.782, "gap_ev": {"r2scan": 3.56, "hse06": 4.574, "dielectric_dependent_pbe0": 5.434, "dielectric_dependent_pbe0_with_vibrations": 5.069}, "cations": {"Ho": {"anions_around": 5.974, "median_bond_angstrom": 2.265}}, "largest_force_left_ev_angstrom": 0.015, "structure_from_learned_potential": {"lattice_angstrom": [[11.436, 0.0, 0.0], [0.0, 11.436, 0.0], [0.0, 0.0, 11.436]], "sites_fractional": [["O", 0.2347, 0.4209, 0.967], ["O", 0.3538, 0.6923, 0.1643], ["Ho", 0.3708, 0.3156, 0.5487], ["Ho", 0.1288, 0.3616, 0.3034], ["Ho", 0.2743, 0.1025, 0.3399], ["O", 0.6986, 0.0803, 0.4838], ["Ho", 0.6854, 0.7483, 0.4297], ["O", 0.0065, 0.2779, 0.7432], ["Ho", 0.6748, 0.3738, 0.8893], ["Ho", 0.3134, 0.0301, 0.691], ["Ho", 0.0514, 0.367, 0.9177], ["Ho", 0.9224, 0.1302, 0.8606], ["O", 0.1539, 0.016, 0.21], ["O", 0.8138, 0.6515, 0.2994], ["Ho", 0.7632, 0.8813, 0.9164], ["Ho", 0.9978, 0.9387, 0.1078], ["Ho", 0.1885, 0.8206, 0.8275], ["O", 0.0766, 0.1896, 0.9715], ["O", 0.7225, 0.587, 0.5347], ["O", 0.0823, 0.7535, 0.179], ["O", 0.2869, 0.2152, 0.7], ["Ho", 0.8588, 0.6335, 0.0244], ["Ho", 0.9926, 0.9083, 0.6136], ["O", 0.3673, 0.9288, 0.8468], ["O", 0.2562, 0.4469, 0.6548], ["Ho", 0.8447, 0.345, 0.6612], ["O", 0.4521, 0.1841, 0.4024], ["O", 0.7459, 0.4184, 0.2797], ["Ho", 0.4897, 0.0254, 0.9484], ["O", 0.1475, 0.9203, 0.9923], ["O", 0.6218, 0.9389, 0.054], ["Ho", 0.8618, 0.1427, 0.3969], ["Ho", 0.3932, 0.5644, 0.3271], ["Ho", 0.2758, 0.8265, 0.4763], ["Ho", 0.2274, 0.1054, 0.0418], ["O", 0.8508, 0.9732, 0.7595], ["Ho", 0.1134, 0.1827, 0.6107], ["O", 0.0896, 0.8139, 0.4652], ["O", 0.8511, 0.8136, 0.0844], ["Ho", 0.3733, 0.3537, 0.1016], ["Ho", 0.4531, 0.6272, 0.9446], ["Ho", 0.8318, 0.3137, 0.1442], ["Ho", 0.8573, 0.654, 0.6785], ["O", 0.7341, 0.4765, 0.7495], ["O", 0.9037, 0.9629, 0.2875], ["O", 0.8619, 0.3012, 0.952], ["O", 0.9618, 0.2768, 0.2763], ["O", 0.7432, 0.4767, 0.0428], ["O", 0.9621, 0.0939, 0.5447], ["O", 0.7218, 0.1806, 0.2361], ["O", 0.9494, 0.5021, 0.6097], ["O", 0.2018, 0.2667, 0.4501], ["O", 0.2571, 0.2311, 0.1911], ["Ho", 0.5721, 0.5187, 0.6351], ["Ho", 0.5292, 0.002, 0.4419], ["O", 0.7434, 0.2135, 0.7706], ["O", 0.5384, 0.8194, 0.5282], ["Ho", 0.4902, 0.8286, 0.7091], ["O", 0.3008, 0.8256, 0.6614], ["O", 0.6135, 0.9389, 0.8132], ["O", 0.6344, 0.9026, 0.3064], ["O", 0.0483, 0.7305, 0.7049], ["Ho", 0.3494, 0.3542, 0.8183], ["O", 0.2834, 0.6363, 0.4597], ["O", 0.2387, 0.0304, 0.5141], ["O", 0.3676, 0.9177, 0.3281], ["O", 0.8523, 0.7932, 0.5302], ["O", 0.0099, 0.5193, 0.0321], ["O", 0.502, 0.3566, 0.7048], ["O", 0.788, 0.3147, 0.4844], ["O", 0.8577, 0.0368, 0.0154], ["O", 0.2592, 0.4738, 0.213], ["O", 0.5095, 0.4166, 0.2234], ["O", 0.1165, 0.01, 0.733], ["Ho", 0.5151, 0.8212, 0.1799], ["Ho", 0.7429, 0.9971, 0.1824], ["O", 0.5907, 0.6884, 0.0576], ["O", 0.4929, 0.4404, 0.467], ["O", 0.2644, 0.6813, 0.9341], ["Ho", 0.6908, 0.0587, 0.6755], ["O", 0.4881, 0.4388, 0.9504], ["Ho", 0.1368, 0.5718, 0.5709], ["Ho", 0.8604, 0.4929, 0.4155], ["Ho", 0.9628, 0.7766, 0.3343], ["Ho", 0.6463, 0.553, 0.1915], ["O", 0.5119, 0.6483, 0.7656], ["O", 0.3875, 0.1994, 0.9608], ["O", 0.5511, 0.6701, 0.3093], ["O", 0.3846, 0.9674, 0.0919], ["Ho", 0.1805, 0.5931, 0.0828], ["O", 0.0521, 0.5137, 0.3951], ["O", 0.497, 0.0325, 0.6323], ["Ho", 0.6083, 0.306, 0.3614], ["Ho", 0.2499, 0.8556, 0.163], ["O", 0.8185, 0.7062, 0.8585]]}, "structure_after_r2scan": {"lattice_angstrom": [[11.493, 0.316, 0.039], [0.316, 11.16, -0.324], [0.039, -0.324, 11.215]], "sites_fractional": [["O", 0.2208, 0.4175, 0.9664], ["O", 0.3755, 0.684, 0.1525], ["Ho", 0.3732, 0.3142, 0.55], ["Ho", 0.1267, 0.3698, 0.2985], ["Ho", 0.2833, 0.0998, 0.3309], ["O", 0.6913, 0.1, 0.4797], ["Ho", 0.6992, 0.7444, 0.4263], ["O", 0.0101, 0.2732, 0.7489], ["Ho", 0.6733, 0.361, 0.8839], ["Ho", 0.3121, 0.0398, 0.6987], ["Ho", 0.0388, 0.3615, 0.9222], ["Ho", 0.9302, 0.1175, 0.8559], ["O", 0.1667, 0.0081, 0.2023], ["O", 0.813, 0.6391, 0.2824], ["Ho", 0.7691, 0.8821, 0.9177], ["Ho", 0.0015, 0.9367, 0.1201], ["Ho", 0.1928, 0.8229, 0.8102], ["O", 0.0665, 0.1897, 0.9865], ["O", 0.7229, 0.5875, 0.5384], ["O", 0.093, 0.755, 0.1735], ["O", 0.2742, 0.2287, 0.7009], ["Ho", 0.8309, 0.6312, 0.0406], ["Ho", 0.9867, 0.9086, 0.6061], ["O", 0.3668, 0.9303, 0.8507], ["O", 0.2651, 0.4642, 0.6606], ["Ho", 0.8485, 0.3281, 0.6592], ["O", 0.4495, 0.1843, 0.3981], ["O", 0.7318, 0.4128, 0.2802], ["Ho", 0.4902, 0.0258, 0.9565], ["O", 0.14, 0.9242, 0.9771], ["O", 0.6219, 0.9362, 0.0594], ["Ho", 0.8581, 0.1466, 0.3981], ["Ho", 0.3919, 0.5629, 0.3314], ["Ho", 0.2659, 0.8379, 0.4643], ["Ho", 0.2227, 0.1033, 0.0393], ["O", 0.8501, 0.9559, 0.7535], ["Ho", 0.1141, 0.1881, 0.5988], ["O", 0.0858, 0.8386, 0.4507], ["O", 0.8516, 0.8182, 0.0931], ["Ho", 0.367, 0.3518, 0.0994], ["Ho", 0.4575, 0.6351, 0.9547], ["Ho", 0.8296, 0.3036, 0.1417], ["Ho", 0.8577, 0.6473, 0.6743], ["O", 0.7341, 0.4654, 0.7503], ["O", 0.9092, 0.9796, 0.2911], ["O", 0.8583, 0.2935, 0.9451], ["O", 0.9526, 0.3019, 0.2937], ["O", 0.7339, 0.4598, 0.0457], ["O", 0.9469, 0.1118, 0.5596], ["O", 0.7266, 0.1773, 0.2338], ["O", 0.9532, 0.4864, 0.6025], ["O", 0.1977, 0.2848, 0.4497], ["O", 0.2505, 0.2348, 0.1916], ["Ho", 0.5783, 0.5108, 0.637], ["Ho", 0.5318, 0.0074, 0.4503], ["O", 0.7476, 0.2026, 0.7651], ["O", 0.6116, 0.859, 0.5646], ["Ho", 0.4981, 0.8319, 0.711], ["O", 0.3161, 0.8364, 0.6459], ["O", 0.6142, 0.943, 0.8187], ["O", 0.6415, 0.8984, 0.3134], ["O", 0.0613, 0.7271, 0.6921], ["Ho", 0.3431, 0.3701, 0.8152], ["O", 0.2701, 0.6421, 0.4566], ["O", 0.2398, 0.0453, 0.5122], ["O", 0.3873, 0.9182, 0.3402], ["O", 0.8728, 0.7682, 0.5176], ["O", 0.9957, 0.5207, 0.045], ["O", 0.5023, 0.3535, 0.7057], ["O", 0.773, 0.323, 0.4858], ["O", 0.8625, 0.0349, 0.0142], ["O", 0.252, 0.4829, 0.2134], ["O", 0.4989, 0.4055, 0.2259], ["O", 0.1135, 0.0056, 0.7291], ["Ho", 0.5162, 0.8258, 0.1911], ["Ho", 0.7471, 0.9842, 0.1887], ["O", 0.6074, 0.6841, 0.0609], ["O", 0.4868, 0.4416, 0.4715], ["O", 0.2617, 0.6965, 0.9449], ["Ho", 0.6887, 0.044, 0.6706], ["O", 0.4778, 0.4444, 0.9572], ["Ho", 0.1355, 0.573, 0.5714], ["Ho", 0.8569, 0.4801, 0.4085], ["Ho", 0.982, 0.732, 0.3345], ["Ho", 0.6269, 0.5388, 0.1912], ["O", 0.5104, 0.6508, 0.7676], ["O", 0.3808, 0.1968, 0.9605], ["O", 0.5461, 0.6713, 0.3266], ["O", 0.3874, 0.9658, 0.0996], ["Ho", 0.1689, 0.5856, 0.0747], ["O", 0.0416, 0.5451, 0.3824], ["O", 0.4877, 0.0517, 0.6405], ["Ho", 0.6091, 0.2977, 0.3651], ["Ho", 0.2549, 0.8386, 0.1138], ["O", 0.8233, 0.6975, 0.8629]]}, "run_times": ["r²SCAN and HSE06 on the channel's crystal in our DFT code (4 atoms): 11 s on 16 vCPUs (Intel Xeon).", "melt, quench and vibrations of the glass with PET-MAD, 6 runs (95 atoms): 888 to 1,069 s each on 4 vCPUs (Intel Xeon).", "r²SCAN relaxation of the glass in our DFT code, 6 runs (95 atoms): 86 to 418 s each on 16 vCPUs (AMD EPYC).", "levels of the glass in our DFT code, once with HSE06 and twice with dielectric-dependent PBE0, 6 runs (95 atoms): 182 to 625 s each on 16 vCPUs (AMD EPYC, Intel Xeon).", "melt and quench of the insulator on the channel with PET-MAD, 10 runs (277 atoms): 748 to 1,591 s each on 16 vCPUs (AMD EPYC, Intel Xeon).", "r²SCAN relaxation of the stack in our DFT code, 10 runs (367 atoms): 427 to 1,681 s each on 16 vCPUs (Intel Xeon)."]}